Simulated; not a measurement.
{"material": "Ge/Si₀.₂₈₁₂₅Ge₀.₆₅₆₂₅Sn₀.₀₆₂₅ on Ge(001)", "family": "junctions of silicon, germanium and tin", "design": {"substrate": "Ge", "face": "001", "first": "Ge", "second": "Si0.28125Ge0.65625Sn0.0625"}, "junction": "Ge/Si₀.₂₈₁₂₅Ge₀.₆₅₆₂₅Sn₀.₀₆₂₅ on Ge(001)", "substrate": "Ge", "face": "001", "method": "VASP. Each layer is strained to the substrate's lattice and relaxed in r²SCAN+rVV10. Its band edges are HSE06's, plus the shift that spin–orbit coupling gives the valence edge in r²SCAN. A superlattice of the two, relaxed in r²SCAN, lines them up. An alloy's conduction edge is the centre of its lowest unfolded valley. Its valence edge comes from the centre of its cell's three top levels, split again by the standard three-band formula, with its parents' calculated splitting under this strain and the cell's own strength of spin–orbit coupling.", "check_against_measurements": {"summary": "Against 19 measured junctions on (001), the barrier for holes missed by 0.10 eV on average, which passed narrowly. Most were measured by only one laboratory each, 17 have pure silicon as one side, and only three differ in tin, by up to 10%. The four barriers for electrons all join silicon to alloys with at most 35% germanium, so those in germanium-rich or tin alloys are unchecked, as are junctions of germanium with its tin alloys, the (110) face and the gaps.", "properties": {"barrier for holes": {"bar": "met", "least_change_taken_as_resolved": "0.2 eV"}, "barrier for electrons": {"bar": "missed, with only four measured junctions against the six needed, though those were 0.05 eV off on average", "least_change_taken_as_resolved": "0.2 eV"}}}, "limits": "The atoms are at rest and the interfaces abrupt. Each layer is taken as coherent and uniform, whether or not it could be grown so. This method's gaps are mostly too small, by up to about 0.3 eV in cubic III–V compounds, 0.5 in cubic II–VI ones and 0.9 in ZnO, so it can close a narrow gap that is really open. Against the centre of the top levels in cells of 256 atoms, in r²SCAN without spin–orbit coupling, an alloy's valence edge was mostly within 0.04 eV, but up to 0.12 too low in alloys of very unlike anions, whose highest, partly localised level lay up to 0.18 above it. The small cell also mixes the valleys, so the conduction edge can lie 0.3 eV above the cell's lowest level, and is then uncertain by about 0.1.", "definition": "A barrier is the step in energy that a carrier meets in passing from the first layer into the second, as the mean of the superlattice's two interfaces. For electrons it is the second layer's conduction edge less the first's, and for holes the first layer's valence edge less the second's.", "barriers_eV": {"HSE06": {"electrons": -0.02, "holes": 0.127}, "HSE06 with spin–orbit coupling": {"electrons": -0.02, "holes": 0.139}}, "alignment_as_calculated": "of type II, with electrons in the second layer and holes in the first, whose edges lie 0.70 eV apart, though its smaller barrier is near enough to zero for the method's error to change the type", "first_layer": {"material": "Ge", "cell": "four atoms", "unstrained_a_by_Vegards_law_A": 5.65, "mean_strain_in_plane_percent": 0.0, "strain_along_growth_axis_percent": 0.0, "mean_tensile_stress_in_plane_GPa": -0.0, "mean_bond_lengths_A": {"Ge–Ge": 2.447}, "band_gap_eV": {"HSE06": 0.812, "HSE06 with spin–orbit coupling": 0.716}, "HSE06_valleys_above_conduction_edge_eV": {"L": [-0.0, -0.0, 0.0, 0.0], "Γ": [0.09], "Δ": [0.24, 0.24, 0.24], "X": [0.44, 0.44, 0.44]}, "r2SCAN_splitting_of_top_two_valence_bands_eV": 0.0, "structure_before_relaxing": {"cell_A": [[3.995, 0.0, 0.0], [0.0, 3.995, 0.0], [0.0, 0.0, 5.65]], "symbols": ["Ge", "Ge", "Ge", "Ge"], "positions_A": [[0.0, 0.0, 0.706], [1.998, 0.0, 2.119], [1.998, 1.998, 3.531], [0.0, 1.998, 4.944]]}, "structure_after_relaxing": {"cell_A": [[3.995, 0.0, 0.0], [0.0, 3.995, 0.0], [0.0, 0.0, 5.65]], "symbols": ["Ge", "Ge", "Ge", "Ge"], "positions_A": [[0.0, 0.0, 0.706], [1.998, 0.0, 2.119], [1.998, 1.998, 3.531], [0.0, 1.998, 4.944]]}}, "second_layer": {"material": "Si0.28125Ge0.65625Sn0.0625", "cell": "one special quasirandom structure of 32 atoms", "unstrained_a_by_Vegards_law_A": 5.644, "mean_strain_in_plane_percent": 0.11, "strain_along_growth_axis_percent": -0.21, "mean_tensile_stress_in_plane_GPa": 0.3, "mean_bond_lengths_A": {"Ge–Ge": 2.449, "Ge–Sn": 2.578, "Si–Ge": 2.414, "Si–Si": 2.375, "Si–Sn": 2.54}, "band_gap_eV": {"HSE06": 0.919, "HSE06 with spin–orbit coupling": 0.835}, "HSE06_valleys_above_conduction_edge_eV": {"Δ": [0.08, 0.08, 0.0], "L": [0.13, 0.09, 0.11, 0.12], "X": [0.19, 0.16, 0.1], "Γ": [0.56]}, "splitting_of_top_two_valence_bands_from_its_parents_under_this_strain_eV": 0.009, "small_cells_own_highest_level_above_the_valence_edge_eV": 0.011, "structure_before_relaxing": {"cell_A": [[7.99, 0.0, 0.0], [0.0, 7.99, 0.0], [0.0, 0.0, 11.277]], "symbols": ["Si", "Ge", "Ge", "Ge", "Sn", "Ge", "Ge", "Si", "Si", "Ge", "Si", "Ge", "Si", "Ge", "Si", "Ge", "Ge", "Sn", "Ge", "Ge", "Ge", "Si", "Ge", "Ge", "Ge", "Ge", "Ge", "Ge", "Ge", "Ge", "Si", "Si"], "positions_A": [[0.0, 0.0, 0.705], [1.998, 0.0, 2.114], [1.998, 1.998, 3.524], [0.0, 1.998, 4.934], [0.0, 0.0, 6.343], [1.998, 0.0, 7.753], [1.998, 1.998, 9.162], [0.0, 1.998, 10.572], [0.0, 3.995, 0.705], [1.998, 3.995, 2.114], [1.998, 5.993, 3.524], [0.0, 5.993, 4.934], [0.0, 3.995, 6.343], [1.998, 3.995, 7.753], [1.998, 5.993, 9.162], [0.0, 5.993, 10.572], [3.995, 0.0, 0.705], [5.993, 0.0, 2.114], [5.993, 1.998, 3.524], [3.995, 1.998, 4.934], [3.995, 0.0, 6.343], [5.993, 0.0, 7.753], [5.993, 1.998, 9.162], [3.995, 1.998, 10.572], [3.995, 3.995, 0.705], [5.993, 3.995, 2.114], [5.993, 5.993, 3.524], [3.995, 5.993, 4.934], [3.995, 3.995, 6.343], [5.993, 3.995, 7.753], [5.993, 5.993, 9.162], [3.995, 5.993, 10.572]]}, "structure_after_relaxing": {"cell_A": [[7.99, 0.0, 0.0], [0.0, 7.99, 0.0], [0.0, 0.0, 11.265]], "symbols": ["Si", "Ge", "Ge", "Ge", "Sn", "Ge", "Ge", "Si", "Si", "Ge", "Si", "Ge", "Si", "Ge", "Si", "Ge", "Ge", "Sn", "Ge", "Ge", "Ge", "Si", "Ge", "Ge", "Ge", "Ge", "Ge", "Ge", "Ge", "Ge", "Si", "Si"], "positions_A": [[0.092, 0.015, 0.6], [1.966, -0.031, 2.091], [2.006, 2.015, 3.489], [0.016, 2.123, 4.919], [-0.021, -0.017, 6.367], [2.078, -0.028, 7.86], [1.974, 2.033, 9.179], [0.018, 2.007, 10.581], [0.003, 3.981, 0.67], [1.987, 4.025, 2.069], [1.996, 5.974, 3.485], [0.044, 5.869, 4.879], [0.02, 4.015, 6.363], [1.965, 4.026, 7.762], [2.027, 5.959, 9.18], [0.013, 5.982, 10.532], [3.905, -0.042, 0.601], [6.021, 0.001, 2.081], [5.984, 2.106, 3.565], [3.982, 2.012, 4.963], [4.016, -0.01, 6.379], [5.909, -0.033, 7.855], [6.015, 1.987, 9.182], [3.979, 2.026, 10.555], [3.995, 4.032, 0.672], [6.006, 4.001, 2.054], [5.993, 5.89, 3.561], [3.956, 5.977, 4.924], [3.972, 4.005, 6.374], [6.021, 4.027, 7.755], [5.962, 5.999, 9.18], [3.984, 5.958, 10.506]]}}, "superlattice_before_relaxing": {"cell_A": [[7.99, 0.0, 0.0], [0.0, 7.99, 0.0], [0.0, 0.0, 33.847]], "symbols": ["Ge", "Ge", "Ge", "Ge", "Ge", "Ge", "Ge", "Ge", "Ge", "Ge", "Ge", "Ge", "Ge", "Ge", "Ge", "Ge", "Ge", "Ge", "Ge", "Ge", "Ge", "Ge", "Ge", "Ge", "Ge", "Ge", "Ge", "Ge", "Ge", "Ge", "Ge", "Ge", "Ge", "Ge", "Ge", "Ge", "Ge", "Ge", "Ge", "Ge", "Ge", "Ge", "Ge", "Ge", "Ge", "Ge", "Ge", "Ge", "Si", "Ge", "Ge", "Ge", "Sn", "Ge", "Ge", "Si", "Si", "Ge", "Si", "Ge", "Si", "Ge", "Si", "Ge", "Ge", "Sn", "Ge", "Ge", "Ge", "Si", "Ge", "Ge", "Ge", "Ge", "Ge", "Ge", "Ge", "Ge", "Si", "Si", "Si", "Ge", "Ge", "Ge", "Si", "Ge", "Si", "Ge", "Ge", "Sn", "Ge", "Ge", "Ge", "Ge", "Ge", "Ge"], "positions_A": [[7.99, 7.99, 0.706], [1.998, 7.99, 2.119], [1.998, 1.998, 3.531], [7.99, 1.998, 4.944], [7.99, 7.99, 6.356], [1.998, 7.99, 7.769], [1.998, 1.998, 9.181], [7.99, 1.998, 10.594], [7.99, 7.99, 12.006], [1.998, 7.99, 13.419], [1.998, 1.998, 14.831], [7.99, 1.998, 16.244], [7.99, 3.995, 0.706], [1.998, 3.995, 2.119], [1.998, 5.993, 3.531], [7.99, 5.993, 4.944], [7.99, 3.995, 6.356], [1.998, 3.995, 7.769], [1.998, 5.993, 9.181], [7.99, 5.993, 10.594], [7.99, 3.995, 12.006], [1.998, 3.995, 13.419], [1.998, 5.993, 14.831], [7.99, 5.993, 16.244], [3.995, 7.99, 0.706], [5.993, 7.99, 2.119], [5.993, 1.998, 3.531], [3.995, 1.998, 4.944], [3.995, 7.99, 6.356], [5.993, 7.99, 7.769], [5.993, 1.998, 9.181], [3.995, 1.998, 10.594], [3.995, 7.99, 12.006], [5.993, 7.99, 13.419], [5.993, 1.998, 14.831], [3.995, 1.998, 16.244], [3.995, 3.995, 0.706], [5.993, 3.995, 2.119], [5.993, 5.993, 3.531], [3.995, 5.993, 4.944], [3.995, 3.995, 6.356], [5.993, 3.995, 7.769], [5.993, 5.993, 9.181], [3.995, 5.993, 10.594], [3.995, 3.995, 12.006], [5.993, 3.995, 13.419], [5.993, 5.993, 14.831], [3.995, 5.993, 16.244], [0.092, 0.015, 17.55], [1.966, 7.959, 19.041], [2.006, 2.015, 20.439], [0.016, 2.123, 21.869], [7.97, 7.974, 23.317], [2.078, 7.962, 24.81], [1.974, 2.033, 26.129], [0.018, 2.007, 27.531], [0.003, 3.981, 17.62], [1.987, 4.025, 19.019], [1.996, 5.974, 20.435], [0.044, 5.869, 21.829], [0.02, 4.015, 23.313], [1.965, 4.026, 24.712], [2.027, 5.959, 26.13], [0.013, 5.982, 27.482], [3.905, 7.948, 17.551], [6.021, 0.001, 19.031], [5.984, 2.106, 20.515], [3.982, 2.012, 21.913], [4.016, 7.98, 23.329], [5.909, 7.958, 24.805], [6.015, 1.987, 26.132], [3.979, 2.026, 27.505], [3.995, 4.032, 17.622], [6.006, 4.001, 19.004], [5.993, 5.89, 20.511], [3.956, 5.977, 21.874], [3.972, 4.005, 23.324], [6.021, 4.027, 24.705], [5.962, 5.999, 26.13], [3.984, 5.958, 27.456], [0.092, 0.015, 28.815], [1.966, 7.959, 30.306], [2.006, 2.015, 31.703], [0.016, 2.123, 33.134], [0.003, 3.981, 28.885], [1.987, 4.025, 30.284], [1.996, 5.974, 31.699], [0.044, 5.869, 33.094], [3.905, 7.948, 28.815], [6.021, 0.001, 30.296], [5.984, 2.106, 31.78], [3.982, 2.012, 33.178], [3.995, 4.032, 28.887], [6.006, 4.001, 30.268], [5.993, 5.89, 31.776], [3.956, 5.977, 33.138]]}, "superlattice_after_relaxing": {"cell_A": [[7.99, 0.0, 0.0], [0.0, 7.99, 0.0], [0.0, 0.0, 33.847]], "symbols": ["Ge", "Ge", "Ge", "Ge", "Ge", "Ge", "Ge", "Ge", "Ge", "Ge", "Ge", "Ge", "Ge", "Ge", "Ge", "Ge", "Ge", "Ge", "Ge", "Ge", "Ge", "Ge", "Ge", "Ge", "Ge", "Ge", "Ge", "Ge", "Ge", "Ge", "Ge", "Ge", "Ge", "Ge", "Ge", "Ge", "Ge", "Ge", "Ge", "Ge", "Ge", "Ge", "Ge", "Ge", "Ge", "Ge", "Ge", "Ge", "Si", "Ge", "Ge", "Ge", "Sn", "Ge", "Ge", "Si", "Si", "Ge", "Si", "Ge", "Si", "Ge", "Si", "Ge", "Ge", "Sn", "Ge", "Ge", "Ge", "Si", "Ge", "Ge", "Ge", "Ge", "Ge", "Ge", "Ge", "Ge", "Si", "Si", "Si", "Ge", "Ge", "Ge", "Si", "Ge", "Si", "Ge", "Ge", "Sn", "Ge", "Ge", "Ge", "Ge", "Ge", "Ge"], "positions_A": [[7.996, 7.99, 0.689], [2.0, 7.993, 2.105], [2.0, 1.987, 3.536], [7.981, 1.994, 4.929], [7.985, 7.993, 6.349], [1.999, 7.992, 7.758], [2.002, 1.999, 9.173], [7.987, 1.997, 10.575], [7.99, 7.991, 11.988], [1.988, 7.99, 13.409], [1.986, 2.02, 14.79], [8.026, 2.016, 16.271], [8.022, 3.997, 0.725], [1.999, 3.996, 2.156], [1.998, 6.006, 3.535], [7.984, 5.998, 4.935], [7.988, 3.995, 6.342], [1.999, 3.995, 7.756], [2.001, 5.993, 9.173], [7.986, 5.994, 10.576], [7.979, 3.994, 11.981], [1.992, 3.996, 13.368], [1.987, 5.97, 14.793], [8.018, 5.972, 16.263], [3.983, 7.984, 0.665], [5.985, 7.984, 2.086], [5.987, 1.997, 3.501], [4.002, 1.994, 4.934], [4.0, 7.992, 6.35], [5.992, 7.991, 7.76], [5.991, 1.997, 9.167], [4.002, 1.995, 10.588], [4.001, 7.991, 12.012], [6.009, 7.993, 13.422], [6.012, 1.992, 14.852], [3.969, 2.001, 16.205], [3.957, 4.004, 0.709], [5.986, 4.003, 2.09], [5.989, 5.995, 3.514], [3.998, 5.999, 4.936], [3.997, 3.996, 6.342], [5.991, 3.996, 7.757], [5.992, 5.996, 9.167], [4.003, 5.996, 10.589], [4.012, 3.995, 11.997], [6.004, 3.992, 13.43], [6.012, 5.997, 14.84], [3.977, 5.985, 16.199], [0.105, -0.004, 17.582], [1.967, 7.962, 19.077], [2.003, 2.015, 20.47], [0.016, 2.125, 21.898], [7.967, 7.967, 23.333], [2.08, 7.96, 24.826], [1.973, 2.037, 26.14], [0.014, 2.008, 27.532], [0.016, 3.998, 17.667], [2.0, 4.02, 19.048], [2.007, 5.972, 20.457], [0.041, 5.864, 21.834], [0.019, 4.019, 23.328], [1.965, 4.027, 24.72], [2.028, 5.954, 26.141], [0.009, 5.981, 27.48], [3.902, 7.986, 17.592], [6.028, 0.006, 19.052], [5.991, 2.108, 20.539], [3.985, 2.009, 21.931], [4.019, 7.979, 23.347], [5.906, 7.956, 24.823], [6.012, 1.991, 26.141], [3.978, 2.037, 27.52], [3.988, 3.995, 17.617], [5.999, 3.992, 19.013], [5.984, 5.885, 20.518], [3.959, 5.976, 21.896], [3.974, 4.002, 23.337], [6.022, 4.028, 24.714], [5.958, 5.994, 26.138], [3.983, 5.947, 27.466], [0.087, 0.014, 28.807], [1.966, 7.955, 30.282], [1.987, 1.998, 31.682], [0.02, 2.015, 33.146], [-0.003, 3.982, 28.879], [1.956, 4.028, 30.294], [1.973, 5.991, 31.693], [0.049, 5.978, 33.142], [3.903, 7.944, 28.8], [6.012, -0.003, 30.28], [5.994, 2.087, 31.779], [3.968, 2.02, 33.132], [3.997, 4.036, 28.926], [6.032, 4.006, 30.297], [6.01, 5.909, 31.792], [3.941, 5.972, 33.099]]}, "run_times": ["r²SCAN+rVV10 relaxation of a strained layer in VASP, 2 runs (4 to 32 atoms): 76 to 1,909 s each on 16 vCPUs (AMD EPYC, Intel Xeon).", "r²SCAN and HSE06 levels of a strained layer in VASP, 2 runs (4 to 32 atoms): 237 to 3,262 s each on 16 vCPUs (AMD EPYC, Intel Xeon).", "r²SCAN levels of a strained layer, without and with spin–orbit coupling, in VASP, 2 runs (4 to 32 atoms): 44 to 686 s each on 16 vCPUs (AMD EPYC, Intel Xeon).", "r²SCAN relaxation of the superlattice in VASP (96 atoms): 2,101 s on 60 vCPUs (AMD EPYC)."]}